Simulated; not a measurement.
{"material": "TaPt₃ on InAlAs₂(110)", "family": "metallic compounds on III–V and II–VI semiconductors", "design": {"semiconductor": "InAlAs2", "face": "(110)", "contact": "TaPt3"}, "name": "TaPt₃ on InAlAs₂(110)", "semiconductor": "InAlAs2", "semiconductor_face": "(110)", "contact": "TaPt3", "contact_structure": "relaxed from COD 1523695", "contact_space_group": "P2_1/m", "spin": "none, so any magnetic order is left out", "terminating_element": null, "segregated_element": null, "method": "Periodic cells of alternating semiconductor and contact, each with two interfaces and its own orientation of the contact, which takes the strain. The learned potential PET-MAD chose each cell's endings and arrangement. Our DFT code then relaxed all but the semiconductor's middle in r²SCAN (PAW, 480 eV). A barrier joins r²SCAN's Fermi level to the bulk's HSE06 band edges through the electrostatic potential in that middle, with spin–orbit coupling in the valence edge. It and the interface energy are means of the cell's two interfaces. The interface energy is against the bulk semiconductor and the strained contact, whose strain energy is the learned potential's, at the chemical potentials given, which are in the middle of any range that is left free, and against the pure element for any added atoms. That with no reservoir has each cell at the potentials that favour it least, of those that the two crystals allow with the difference between the two mixed elements held as given. A relaxation has settled once its forces are under 0.12 eV/Å and the next step promises under 0.03 eV, or once they are under 0.35 eV/Å and two steps have gained under 0.03 eV.", "check_against_measurements": {"summary": "This method failed its comparison with measurements on such contacts. Against 47 published barriers of cleanly laid contacts on III–V crystals, nearly all pure metals and two on an antimony-covered face, it was 0.30 eV off (root mean square), and 0.19 eV too low on average. The difference between two contacts on one crystal was 0.22 eV off, which is worse than the 0.17 eV of predicting none, though the difference between two semiconductors under one metal did beat that. These compounds, the ordered alloys and interface energies are unchecked. So these values are this method's, and aren't known to be a real contact's.", "properties": {}}, "notes": ["with one cell, the barrier is that of the arrangement found, and another search could give a different one", "arsenic's chemical potential is against its layers as r²SCAN relaxed them, which lie much further apart than in grey arsenic", "every interface is clean and at 0 K; the search lets the outer 3 to 4 Å of each crystal mix, which for a reactive metal can take up most or all of the contact, as that may be only 11 Å thick", "the search is short and can miss the lowest arrangement, and the barriers have no image lowering or band bending", "the k-mesh is shifted to leave out the zone's centre, so states at a band's very edge aren't sampled; a negative barrier means that the Fermi level lies in the band, and its size is rough", "VASP supplied the band edges' small steps from the k-mesh to the true extrema, and the spin–orbit shift", "the two mixed elements' chemical potentials differ as the energies of formation of InAs and AlAs do, or as nearly as the contact allows", "InAlAs₂ is an ordered crystal, which stands for the alloy with equal parts"], "electron_barrier_eV": 0.63, "hole_barrier_eV": 0.73, "hse06_band_gap_eV": 1.36, "interface_energy_J_per_m2": 0.87, "interface_energy_with_no_reservoir_J_per_m2": 1.26, "values_are": "means over the cells", "cells_without_a_result": 0, "barrier_standard_error_eV": 0.14, "barrier_standard_error_is": "from the 0.14 eV by which such a contact's cells usually scatter", "chemical_potentials_against_the_elements_eV": {"In": -0.37, "Al": -0.85, "As": -0.37, "Ta": -1.54, "Pt": -0.51}, "cells": [{"contact_face": "(010)", "contact_strains_percent": [5.1, 4.1], "area_angstrom2": 98.1, "formula": "Al26As48In24Pt68Ta20", "electron_barrier_eV": 0.63, "hole_barrier_eV": 0.73, "interface_energy_J_per_m2": 0.87, "k_mesh": [4, 4, 1], "largest_force_eV_per_angstrom": 0.087, "relaxation_settled": true, "thickest_mixed_layer_angstrom": 1.3, "contact_atoms": 88, "contact_atoms_over_3.6_angstrom_from_the_semiconductors": 53, "structure_from_the_learned_potential": {"lattice_angstrom": [[8.311, 5.901, 0.0], [-8.311, 5.901, 0.0], [-2.118, 0.275, 39.937]], "species": ["Pt", "Pt", "Pt", "Pt", "Pt", "Pt", "Pt", "Pt", "Pt", "Ta", "Ta", "Ta", "Ta", "Pt", "Pt", "Pt", "Al", "Pt", "Pt", "Pt", "Pt", "Pt", "Pt", "Pt", "Pt", "As", "Al", "Al", "Al", "Al", "As", "As", "As", "As", "As", "As", "As", "In", "In", "In", "In", "Al", "Al", "Al", "Al", "As", "As", "As", "As", "As", "As", "As", "As", "In", "In", "In", "In", "Al", "As", "Al", "As", "Al", "As", "Al", "As", "As", "As", "As", "As", "In", "In", "In", "In", "Al", "As", "Al", "As", "Al", "As", "Al", "As", "As", "As", "As", "As", "In", "In", "In", "In", "Al", "As", "Al", "As", "Al", "As", "Al", "As", "As", "As", "As", "As", "In", "In", "In", "In", "Al", "Al", "Al", "As", "As", "As", "Al", "As", "As", "As", "As", "In", "In", "As", "In", "Al", "Pt", "Pt", "In", "Pt", "Pt", "Pt", "Pt", "Pt", "Pt", "Pt", "Pt", "Pt", "Ta", "Pt", "Ta", "Ta", "Ta", "Pt", "Pt", "Pt", "Pt", "Pt", "Pt", "Pt", "Pt", "Pt", "Pt", "Pt", "Pt", "Ta", "Ta", "Ta", "Ta", "Pt", "Pt", "Pt", "Pt", "Pt", "Pt", "Pt", "Pt", "Ta", "Ta", "Pt", "Pt", "Pt", "Pt", "Ta", "Ta", "Pt", "Pt", "Pt", "Pt", "Pt", "Pt", "Pt", "Pt", "Pt", "Pt", "Pt", "Pt", "Ta", "Ta", "Ta", "Ta"], "cartesian_positions_angstrom": [[-1.953, 2.984, -15.907], [2.178, 5.843, -15.89], [-3.206, 7.928, -15.818], [0.931, 10.766, -15.848], [-4.665, 4.004, -15.84], [-0.461, 6.986, -15.799], [2.279, 2.999, -15.784], [6.602, 5.971, -15.737], [4.222, 7.283, -14.624], [4.455, 4.446, -14.52], [1.646, 8.3, -14.585], [0.492, 1.333, -14.568], [-2.49, 5.498, -14.544], [-5.278, 6.49, -14.459], [-1.216, 9.512, -14.282], [-0.023, 4.196, -14.278], [-1.964, 2.726, -13.476], [1.467, 10.532, -13.162], [2.235, 5.953, -13.156], [-3.181, 7.737, -13.111], [-4.138, 3.832, -13.129], [-0.495, 6.892, -13.094], [2.593, 3.185, -13.024], [6.112, 5.999, -12.959], [0.006, 1.991, -12.13], [1.535, 8.154, -11.956], [0.516, 4.751, -11.88], [4.065, 5.151, -11.72], [-4.147, 5.708, -11.616], [-0.249, 11.32, -11.618], [4.962, 7.807, -11.497], [-5.997, 7.376, -11.305], [-1.946, 6.923, -11.145], [0.086, 4.539, -9.419], [-4.156, 4.626, -9.323], [-0.042, 10.485, -9.304], [4.19, 4.535, -9.317], [2.079, 8.941, -9.363], [-2.05, 8.822, -9.336], [-2.046, 3.011, -9.431], [2.133, 2.944, -9.108], [0.004, 5.897, -7.3], [4.182, 5.925, -7.282], [-4.143, 5.883, -7.243], [-0.059, 11.816, -7.242], [2.08, 7.243, -7.34], [6.23, 7.303, -7.326], [-2.073, 7.225, -7.249], [-6.245, 7.158, -7.168], [-4.156, 4.554, -5.194], [0.0, 10.455, -5.194], [0.0, 4.554, -5.194], [4.156, 4.554, -5.194], [2.078, 8.852, -5.194], [-2.078, 8.852, -5.194], [-2.078, 2.951, -5.194], [2.078, 2.951, -5.194], [-4.156, 5.901, -3.117], [2.078, 7.249, -3.117], [8.311, 5.901, -3.117], [-2.078, 7.249, -3.117], [0.0, 5.901, -3.117], [6.233, 7.249, -3.117], [4.156, 5.901, -3.117], [-6.233, 7.249, -3.117], [-4.156, 4.554, -1.039], [0.0, 10.455, -1.039], [0.0, 4.554, -1.039], [4.156, 4.554, -1.039], [2.078, 8.852, -1.039], [-2.078, 8.852, -1.039], [-2.078, 2.951, -1.039], [2.078, 2.951, -1.039], [-4.156, 5.901, 1.039], [2.078, 7.249, 1.039], [8.311, 5.901, 1.039], [-2.078, 7.249, 1.039], [0.0, 5.901, 1.039], [6.233, 7.249, 1.039], [4.156, 5.901, 1.039], [-6.233, 7.249, 1.039], [-4.156, 4.554, 3.117], [0.0, 10.455, 3.117], [0.0, 4.554, 3.117], [4.156, 4.554, 3.117], [2.078, 8.852, 3.117], [-2.078, 8.852, 3.117], [-2.078, 2.951, 3.117], [2.078, 2.951, 3.117], [-4.156, 5.901, 5.194], [2.078, 7.249, 5.194], [8.311, 5.901, 5.194], [-2.078, 7.249, 5.194], [0.0, 5.901, 5.194], [6.233, 7.249, 5.194], [4.156, 5.901, 5.194], [-6.233, 7.249, 5.194], [4.098, 4.46, 7.183], [0.027, 10.41, 7.176], [0.021, 4.516, 7.257], [-4.17, 4.603, 7.35], [-2.102, 3.011, 7.238], [-2.081, 8.879, 7.225], [2.112, 8.848, 7.3], [2.039, 2.821, 7.426], [4.15, 5.902, 9.12], [0.093, 11.794, 9.162], [-0.053, 5.916, 9.262], [6.266, 7.184, 9.21], [-2.062, 7.354, 9.314], [2.067, 7.2, 9.369], [-4.102, 5.96, 9.453], [-6.231, 7.247, 9.743], [0.173, 10.213, 11.095], [4.294, 4.729, 11.257], [-0.585, 4.794, 11.488], [-2.085, 8.794, 11.559], [-2.267, 1.96, 11.694], [-3.252, 5.096, 11.743], [2.172, 7.731, 11.94], [0.685, 0.748, 12.032], [2.067, 4.637, 12.212], [-0.055, 2.911, 13.003], [-5.199, 8.222, 13.129], [-4.092, 3.29, 13.204], [1.523, 10.192, 13.204], [4.484, 6.186, 13.242], [-1.148, 11.051, 13.212], [0.051, 6.305, 13.282], [-2.78, 6.967, 13.309], [-7.24, 6.723, 14.51], [-3.206, 9.671, 14.619], [2.142, 7.67, 14.648], [-0.542, 8.674, 14.635], [-1.954, 4.604, 14.656], [-1.941, 1.793, 14.681], [-4.661, 5.544, 14.692], [2.212, 4.973, 14.745], [0.255, 3.262, 15.851], [-5.346, 8.246, 15.94], [4.33, 6.2, 15.963], [-1.172, 11.206, 15.932], [1.512, 10.186, 15.937], [-4.033, 3.209, 15.966], [-2.624, 7.241, 15.999], [0.108, 6.221, 15.997], [-4.671, 5.708, 17.302], [-0.522, 8.662, 17.281], [-1.803, 1.867, 17.312], [2.323, 4.788, 17.384], [-3.32, 9.664, 17.296], [-7.457, 6.756, 17.285], [2.229, 7.652, 17.332], [-1.907, 4.692, 17.287], [-4.003, 3.271, 18.654], [0.127, 6.22, 18.679], [1.541, 10.199, 18.653], [-2.601, 7.24, 18.706], [-1.203, 11.103, 18.662], [-5.338, 8.149, 18.695], [4.378, 6.23, 18.701], [0.207, 3.282, 18.657], [-4.623, 5.719, 20.032], [-0.483, 8.678, 20.014], [-3.313, 9.706, 20.075], [-7.479, 6.763, 20.013], [2.174, 7.643, 20.015], [-1.985, 4.685, 20.059], [-1.885, 1.838, 20.032], [2.274, 4.801, 20.061], [4.367, 6.226, 21.418], [0.216, 3.278, 21.388], [-1.189, 11.123, 21.382], [-5.37, 8.153, 21.405], [1.551, 10.219, 21.367], [-2.627, 7.237, 21.414], [-4.042, 3.251, 21.342], [0.145, 6.182, 21.368], [-4.663, 5.7, 22.765], [-0.474, 8.606, 22.675], [-1.853, 1.899, 22.73], [2.341, 4.842, 22.781], [-3.328, 9.697, 22.856], [-7.472, 6.74, 22.772], [2.21, 7.655, 22.724], [-1.952, 4.698, 22.785]]}, "structure_relaxed_in_r2scan": {"lattice_angstrom": [[8.311, 5.901, 0.0], [-8.311, 5.901, 0.0], [-2.111, 0.26, 39.878]], "species": ["Pt", "Pt", "Pt", "Pt", "Pt", "Pt", "Pt", "Pt", "Pt", "Ta", "Ta", "Ta", "Ta", "Pt", "Pt", "Pt", "Al", "Pt", "Pt", "Pt", "Pt", "Pt", "Pt", "Pt", "Pt", "As", "Al", "Al", "Al", "Al", "As", "As", "As", "As", "As", "As", "As", "In", "In", "In", "In", "Al", "Al", "Al", "Al", "As", "As", "As", "As", "As", "As", "As", "As", "In", "In", "In", "In", "Al", "As", "Al", "As", "Al", "As", "Al", "As", "As", "As", "As", "As", "In", "In", "In", "In", "Al", "As", "Al", "As", "Al", "As", "Al", "As", "As", "As", "As", "As", "In", "In", "In", "In", "Al", "As", "Al", "As", "Al", "As", "Al", "As", "As", "As", "As", "As", "In", "In", "In", "In", "Al", "Al", "Al", "As", "As", "As", "Al", "As", "As", "As", "As", "In", "In", "As", "In", "Al", "Pt", "Pt", "In", "Pt", "Pt", "Pt", "Pt", "Pt", "Pt", "Pt", "Pt", "Pt", "Ta", "Pt", "Ta", "Ta", "Ta", "Pt", "Pt", "Pt", "Pt", "Pt", "Pt", "Pt", "Pt", "Pt", "Pt", "Pt", "Pt", "Ta", "Ta", "Ta", "Ta", "Pt", "Pt", "Pt", "Pt", "Pt", "Pt", "Pt", "Pt", "Ta", "Ta", "Pt", "Pt", "Pt", "Pt", "Ta", "Ta", "Pt", "Pt", "Pt", "Pt", "Pt", "Pt", "Pt", "Pt", "Pt", "Pt", "Pt", "Pt", "Ta", "Ta", "Ta", "Ta"], "cartesian_positions_angstrom": [[-1.966, 2.966, -15.89], [2.182, 5.863, -15.879], [-3.212, 7.917, -15.783], [0.935, 10.777, -15.824], [-4.661, 4.024, -15.795], [-0.468, 6.988, -15.782], [2.279, 3.018, -15.763], [6.606, 5.982, -15.731], [4.223, 7.292, -14.633], [4.458, 4.461, -14.492], [1.64, 8.298, -14.594], [0.473, 1.334, -14.582], [-2.509, 5.533, -14.498], [-5.271, 6.522, -14.449], [-1.225, 9.508, -14.285], [-0.065, 4.23, -14.322], [-1.987, 2.719, -13.461], [1.445, 10.584, -13.16], [2.244, 5.971, -13.15], [-3.145, 7.763, -13.066], [-4.164, 3.795, -13.083], [-0.458, 6.902, -13.092], [2.61, 3.197, -12.985], [6.1, 6.036, -12.949], [0.037, 2.04, -12.182], [1.633, 8.225, -11.987], [0.526, 4.755, -11.904], [4.065, 5.116, -11.725], [-4.073, 5.69, -11.588], [-0.272, 11.364, -11.622], [4.896, 7.776, -11.456], [-5.997, 7.282, -11.356], [-1.894, 6.897, -11.116], [0.073, 4.508, -9.44], [-4.162, 4.633, -9.302], [-0.051, 10.49, -9.321], [4.17, 4.519, -9.319], [2.077, 8.947, -9.368], [-2.063, 8.828, -9.336], [-2.076, 2.993, -9.432], [2.125, 2.895, -9.171], [0.008, 5.883, -7.314], [4.171, 5.919, -7.29], [-4.143, 5.904, -7.235], [-0.056, 11.818, -7.253], [2.072, 7.25, -7.344], [6.221, 7.298, -7.318], [-2.065, 7.23, -7.249], [-6.249, 7.172, -7.171], [-4.156, 4.554, -5.194], [0.0, 10.455, -5.194], [0.0, 4.554, -5.194], [4.156, 4.554, -5.194], [2.078, 8.852, -5.194], [-2.078, 8.852, -5.194], [-2.078, 2.951, -5.194], [2.078, 2.951, -5.194], [-4.156, 5.901, -3.117], [2.078, 7.249, -3.117], [8.311, 5.901, -3.117], [-2.078, 7.249, -3.117], [0.0, 5.901, -3.117], [6.233, 7.249, -3.117], [4.156, 5.901, -3.117], [-6.233, 7.249, -3.117], [-4.156, 4.554, -1.039], [0.0, 10.455, -1.039], [0.0, 4.554, -1.039], [4.156, 4.554, -1.039], [2.078, 8.852, -1.039], [-2.078, 8.852, -1.039], [-2.078, 2.951, -1.039], [2.078, 2.951, -1.039], [-4.156, 5.901, 1.039], [2.078, 7.249, 1.039], [8.311, 5.901, 1.039], [-2.078, 7.249, 1.039], [0.0, 5.901, 1.039], [6.233, 7.249, 1.039], [4.156, 5.901, 1.039], [-6.233, 7.249, 1.039], [-4.156, 4.554, 3.117], [0.0, 10.455, 3.117], [0.0, 4.554, 3.117], [4.156, 4.554, 3.117], [2.078, 8.852, 3.117], [-2.078, 8.852, 3.117], [-2.078, 2.951, 3.117], [2.078, 2.951, 3.117], [-4.156, 5.901, 5.194], [2.078, 7.249, 5.194], [8.311, 5.901, 5.194], [-2.078, 7.249, 5.194], [0.0, 5.901, 5.194], [6.233, 7.249, 5.194], [4.156, 5.901, 5.194], [-6.233, 7.249, 5.194], [4.103, 4.464, 7.177], [0.02, 10.406, 7.173], [0.027, 4.521, 7.255], [-4.163, 4.604, 7.345], [-2.095, 3.011, 7.253], [-2.081, 8.87, 7.243], [2.111, 8.851, 7.301], [2.051, 2.828, 7.422], [4.135, 5.895, 9.135], [0.092, 11.8, 9.161], [-0.06, 5.909, 9.279], [6.258, 7.172, 9.218], [-2.07, 7.344, 9.337], [2.059, 7.204, 9.371], [-4.127, 5.956, 9.464], [-6.243, 7.263, 9.692], [0.184, 10.234, 11.079], [4.291, 4.704, 11.272], [-0.593, 4.779, 11.502], [-2.064, 8.804, 11.597], [-2.226, 1.914, 11.726], [-3.287, 5.064, 11.76], [2.176, 7.784, 11.945], [0.745, 0.729, 12.066], [2.07, 4.664, 12.261], [-0.022, 2.904, 13.026], [-5.215, 8.2, 13.143], [-4.093, 3.248, 13.208], [1.549, 10.246, 13.196], [4.483, 6.162, 13.256], [-1.124, 11.03, 13.222], [0.055, 6.304, 13.281], [-2.781, 6.941, 13.313], [-7.268, 6.721, 14.582], [-3.215, 9.679, 14.63], [2.093, 7.698, 14.67], [-0.56, 8.651, 14.617], [-1.965, 4.59, 14.674], [-1.932, 1.783, 14.688], [-4.657, 5.518, 14.668], [2.201, 4.99, 14.763], [0.275, 3.259, 15.881], [-5.329, 8.245, 15.937], [4.325, 6.213, 15.96], [-1.19, 11.184, 15.937], [1.523, 10.196, 15.937], [-4.027, 3.212, 15.969], [-2.606, 7.269, 15.978], [0.111, 6.2, 15.991], [-4.687, 5.711, 17.3], [-0.502, 8.645, 17.274], [-1.781, 1.878, 17.311], [2.365, 4.788, 17.399], [-3.304, 9.667, 17.278], [-7.469, 6.743, 17.282], [2.247, 7.623, 17.322], [-1.917, 4.675, 17.28], [-4.008, 3.271, 18.648], [0.109, 6.224, 18.662], [1.531, 10.192, 18.644], [-2.612, 7.238, 18.672], [-1.204, 11.116, 18.662], [-5.326, 8.152, 18.688], [4.377, 6.24, 18.692], [0.21, 3.29, 18.658], [-4.625, 5.726, 20.018], [-0.507, 8.689, 19.988], [-3.293, 9.707, 20.057], [-7.458, 6.769, 20.003], [2.128, 7.646, 19.993], [-2.014, 4.684, 20.041], [-1.879, 1.845, 20.011], [2.268, 4.824, 20.051], [4.373, 6.216, 21.4], [0.224, 3.276, 21.374], [-1.175, 11.128, 21.363], [-5.373, 8.169, 21.388], [1.542, 10.22, 21.367], [-2.65, 7.244, 21.393], [-4.064, 3.255, 21.31], [0.143, 6.181, 21.33], [-4.662, 5.665, 22.741], [-0.486, 8.586, 22.635], [-1.86, 1.948, 22.679], [2.371, 4.857, 22.758], [-3.32, 9.702, 22.849], [-7.469, 6.739, 22.765], [2.218, 7.645, 22.68], [-1.95, 4.69, 22.761]]}}], "notes_on_the_results": {"notes": ["the search could add or remove atoms at the chemical potentials given, as if from a reservoir, and the interface energy includes what that gained; had the two crystals been their only source, with pure elements left over or the alloy's proportions shifted, the same cells would give 1.26 J/m², or less if those elements reacted in turn"]}, "run_times": ["structure search with the learned potential PET-MAD (186 atoms): 970 s on 16 vCPUs (AMD EPYC).", "r²SCAN relaxation in our DFT code (186 atoms): 194 s on 60 vCPUs (Intel Xeon).", "r²SCAN single point in our DFT code (186 atoms): 1,360 s on 60 vCPUs (Intel Xeon)."]}